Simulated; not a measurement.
{"formula": "Ca7In3O2", "space_group": "Cmmm", "property": "surface energy and work function", "of": {"face": "(0 1 0)", "terminations": ["Ca, with In at 0.16 Å beneath it as cut", "Ca2O, with CaIn at 2.41 Å beneath it as cut"]}, "method": {"name": "r²SCAN on a slab", "program": "dft", "known_error": "In our r²SCAN tests on four faces of Fe and Ni, work functions were 0.25 to 1.0 eV too low, and Fe's mean surface energy matched measurement; other magnets' are untested."}, "notes": ["The slab was started in the crystal's magnetic order, and no other was tried at the face.", "The surface stress is rough: in our test on one face of a metal, it went from 0.8 to 1.9 N/m with the mesh and the thickness.", "The cut breaks 16.9 Ca–In (3.49 to 3.55 Å) and 4.2 Ca–O (2.33 Å) bonds per nm², for the two new faces together.", "The slab's two sides differ, so its energy and stress are their means, and any pair of numbers is in the order of the terminations.", "The slab is bare and stoichiometric. A learned potential (PET-OMat) chose its cut and starting positions, from which r²SCAN relaxed it, with its middle held. A reconstruction may have been missed, and no other thickness was tried."], "caution": "The crystal's structure or ground state is in some doubt; see the notes after the results.", "values": {"mean_surface_energy_J_per_m2": 0.7, "work_function_eV": [2.8, 2.57], "mean_tensile_surface_stress_averaged_over_directions_N_per_m": 1.0, "outer_atoms_move_out_from_slab_middle_A": [{"Ca": 0.21}, {"Ca": -0.04, "O": -0.16}]}, "structure": {"cell": {"a": 4.791, "b": 23.877, "c": 4.947}, "sites": [["Ca", "2a", 0, 0, 0], ["Ca", "4i", 0, 0.2003, 0], ["Ca", "4i", 0, 0.4001, 0], ["Ca", "4j", 0, 0.1004, 0.5], ["In", "2c", 0.5, 0, 0.5], ["In", "4j", 0, 0.2931, 0.5], ["O", "4i", 0, 0.1027, 0]], "relaxed_in": "r²SCAN", "starting_structure": "a guess, made by putting other elements into another crystal's structure, and relaxing or resizing it with learned potentials", "slab": {"atoms": 12, "thickness_A": 11.9, "surface_cell": {"a": 4.79, "b": 4.95, "gamma": 90.0}}}, "ground_state": {"method": "r²SCAN", "program": "dft", "energy_above_hull_meV_per_atom": 0, "magnetic_order": "ferromagnetic", "kind_of_order_is_decided_in_this_method": false}, "notes_on_the_results": {"notes": ["The remaining notes are on the crystal's structure and ground state.", "The magnetic order is undecided, since no order with opposed spins was tried. DFT often gives a metal weak moments that the real one lacks, so this one's may not be real."]}, "run_times": {"this_property": ["The learned potential PET-OMat, first guess at the structure, which DFT may not use (12 atoms): 8 s on 4 vCPUs (AMD EPYC).", "The learned potential PET-OMat, screening and relaxations of candidate slabs, 3 runs (at most 96 atoms): from 46 s (1 face) to 6.2 min (15 faces) on 16 vCPUs, summing to 8.1 min.", "r²SCAN relaxation in a fixed cell, 4 runs (spin-polarised, cell with vacuum): from 40 s (12 atoms, 64 k-points, 5 steps) to 5.5 min (72 atoms, 12 k-points, 5 steps) on 16 vCPUs (AMD EPYC), summing to 15 min.", "r²SCAN single point, 12 runs (spin-polarised): from 46 s (12 atoms, 132 k-points, cell with vacuum) to 7.0 min (72 atoms, 30 k-points, cell with vacuum) on 16 vCPUs (AMD EPYC), summing to 28 min.", "Together these used 14 vCPU-hours.", "These runs were for 4 cuts of its faces together."]}}